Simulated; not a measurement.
{"material": "amorphous Si₀.₈Ti₀.₂O₂ on Ge", "family": "amorphous insulators on silicon, germanium and other cubic channels", "design": {"channel": "Ge", "host": "Si", "guest": "Ti", "share": 0.2, "nitrogen": 0}, "what": "one periodic stack of amorphous Si₀.₈Ti₀.₂O₂ and Ge(001), with two interfaces", "formula": "Ti9Ge88O106Si36", "method": "A stack is periodic, with two abrupt interfaces on Ge(001), and has no native oxide, interlayer, hydrogen or fixed charge. The insulator has just enough extra anions to take the electrons of the faces' cut bonds. The insulator was melted and quenched between the faces by the learned potential PET-MAD, with every mass set to 25 u, under restraints that keep the channel whole, its back bonds free of anions, the anions apart and the film unpolarised. Then r²SCAN relaxed it for up to about eight steps at one k-point, with the channel's inner planes held, and lined up the two sides by the potentials at their atoms. The insulator's edges are medians over 6 cells of the glass alone, which PET-MAD quenched and r²SCAN relaxed. They are from PBE0 with 1/ε∞ of exact exchange, in one snapshot of PET-MAD's zero-point and 300 K vibrations. The channel's edges are HSE06's at r²SCAN's lattice, with the valence edge raised as spin–orbit coupling raises r²SCAN's. The code is our DFT code, but for the channel's lattice and spin–orbit shift and the glass's ε∞, which are VASP's.", "check_against_measurements": {"summary": "This method failed its check, against internal photoemission from one group on 12 channels and photoemission from seven groups on silicon. Between channels, a change in the insulator's conduction edge over the channel's valence edge was 0.68 eV off (root mean square), where 0.5 was allowed and predicting no change gives 0.70. A change of insulator was 0.69 eV off for electrons, against 0.64, and 0.87 for holes, against 0.92. Without silica, both were about twice as far off as predicting no change. Against internal photoemission, the conduction edges of insulators other than silica lay 0.5 eV too low on silicon, on average, and 0.5 eV too high on germanium. Barriers for holes were 0.7 eV too high on average, and Al₂O₃'s and HfO₂'s on silicon 0.9 to 2.3 eV too high. Nine of the alloy channels weren't compared, SiGe among them. The channel's gap, which the barrier for electrons subtracts, is unchecked, as are the density, the permittivity and the bonds.", "properties": {}}, "caveats": ["The potential feels no long-range field, and it sets where the ions near the interface end up, and so the interface's dipole. Melting eight pairs again in r²SCAN moved their mean barriers by up to 0.7 eV, and the standard errors leave that out.", "A stack has a gap if r²SCAN gives it over 0.3 eV at its one k-point. The others are averaged in, and the mean is unsound if they are the majority.", "By our own rule, a cell is partly crystallised if its cations' strongest Bragg peak is over half a perfect crystal's. Glassy ones have 0.15 to 0.4 of it, and some lie between.", "The hybrid's gaps of these glasses can miss those of real films by about 2 eV either way. Silica's is 9.9 eV against a measured 8.9 (Afanas'ev and Stesmans, 2000)."], "this_stack": {"electron_barrier_ev": 2.48, "hole_barrier_ev": 4.66, "r2scan_gap_at_one_k_point_ev": 0.062}, "mean_of_all_stacks": {"electron_barrier_ev": 2.735, "hole_barrier_ev": 4.405, "percent_with_a_gap": 80.0}, "partly_crystallised": false, "strongest_bragg_peak_of_the_cations": 0.19, "mean_atom_of_the_channel_faces": {"bonds_to_insulator_anions": 2.0, "bonds_to_insulator_cations": 0.0, "bonds_along_the_face": 0.0, "share_with_under_four_bonds": 0.062}, "largest_force_left_ev_angstrom": 0.058, "quench_ps": 13.8, "structure_from_learned_potential": {"lattice_angstrom": [[11.361, 0.0, 0.0], [0.0, 11.361, 0.0], [0.0, 0.0, 34.287]], "sites_fractional": [["Ge", 0.0151, 0.0355, 0.4222], ["Ge", 0.2414, 0.2354, 0.4133], ["Ge", 0.9832, 0.4817, 0.4151], ["Ge", 0.2975, 0.7995, 0.4175], ["Ge", 0.4884, 0.0248, 0.4242], ["Ge", 0.782, 0.2711, 0.4022], ["Ge", 0.549, 0.4879, 0.4202], ["Ge", 0.7276, 0.7213, 0.4168], ["Ge", 0.1324, 0.382, 0.3746], ["Ge", 0.38, 0.1303, 0.372], ["Ge", 0.1292, 0.8858, 0.3791], ["Ge", 0.3929, 0.6251, 0.3819], ["Ge", 0.6367, 0.381, 0.366], ["Ge", 0.8902, 0.121, 0.3698], ["Ge", 0.6222, 0.8851, 0.381], ["Ge", 0.8775, 0.6287, 0.3741], ["Ge", 0.0096, 0.2558, 0.3311], ["Ge", 0.2507, 0.0023, 0.3326], ["Ge", 0.0066, 0.7565, 0.3348], ["Ge", 0.2594, 0.5095, 0.3352], ["Ge", 0.5029, 0.253, 0.3308], ["Ge", 0.7504, 0.9971, 0.334], ["Ge", 0.505, 0.7538, 0.3353], ["Ge", 0.7595, 0.51, 0.329], ["Ge", 0.125, 0.125, 0.2899], ["Ge", 0.375, 0.375, 0.2899], ["Ge", 0.125, 0.625, 0.2899], ["Ge", 0.375, 0.875, 0.2899], ["Ge", 0.625, 0.125, 0.2899], ["Ge", 0.875, 0.375, 0.2899], ["Ge", 0.625, 0.625, 0.2899], ["Ge", 0.875, 0.875, 0.2899], ["Ge", 0.0, 0.0, 0.2485], ["Ge", 0.25, 0.25, 0.2485], ["Ge", 0.0, 0.5, 0.2485], ["Ge", 0.25, 0.75, 0.2485], ["Ge", 0.5, 0.0, 0.2485], ["Ge", 0.75, 0.25, 0.2485], ["Ge", 0.5, 0.5, 0.2485], ["Ge", 0.75, 0.75, 0.2485], ["Ge", 0.125, 0.375, 0.2071], ["Ge", 0.375, 0.125, 0.2071], ["Ge", 0.125, 0.875, 0.2071], ["Ge", 0.375, 0.625, 0.2071], ["Ge", 0.625, 0.375, 0.2071], ["Ge", 0.875, 0.125, 0.2071], ["Ge", 0.625, 0.875, 0.2071], ["Ge", 0.875, 0.625, 0.2071], ["Ge", 0.0, 0.25, 0.1657], ["Ge", 0.25, 0.0, 0.1657], ["Ge", 0.0, 0.75, 0.1657], ["Ge", 0.25, 0.5, 0.1657], ["Ge", 0.5, 0.25, 0.1657], ["Ge", 0.75, 0.0, 0.1657], ["Ge", 0.5, 0.75, 0.1657], ["Ge", 0.75, 0.5, 0.1657], ["Ge", 0.125, 0.125, 0.1243], ["Ge", 0.375, 0.375, 0.1243], ["Ge", 0.125, 0.625, 0.1243], ["Ge", 0.375, 0.875, 0.1243], ["Ge", 0.625, 0.125, 0.1243], ["Ge", 0.875, 0.375, 0.1243], ["Ge", 0.625, 0.625, 0.1243], ["Ge", 0.875, 0.875, 0.1243], ["Ge", 0.9999, 0.9989, 0.0842], ["Ge", 0.2536, 0.2447, 0.0824], ["Ge", 0.009, 0.498, 0.0819], ["Ge", 0.2488, 0.7439, 0.0837], ["Ge", 0.5038, 0.9952, 0.0847], ["Ge", 0.7523, 0.246, 0.0839], ["Ge", 0.5005, 0.5007, 0.0824], ["Ge", 0.7562, 0.744, 0.0825], ["Ge", 0.1241, 0.3597, 0.0404], ["Ge", 0.3846, 0.1198, 0.0428], ["Ge", 0.1154, 0.8644, 0.0454], ["Ge", 0.3652, 0.6151, 0.0414], ["Ge", 0.6305, 0.3742, 0.0437], ["Ge", 0.8605, 0.1054, 0.0433], ["Ge", 0.6234, 0.8657, 0.044], ["Ge", 0.8953, 0.6349, 0.0406], ["Ge", 0.973, 0.2431, 0.0042], ["Ge", 0.2678, 0.9685, 0.0104], ["Ge", 0.9917, 0.7875, 0.988], ["Ge", 0.2716, 0.4599, 0.9999], ["Ge", 0.4992, 0.2594, 0.0018], ["Ge", 0.6835, 0.0361, 0.005], ["Ge", 0.4739, 0.762, 0.0042], ["Ge", 0.7888, 0.4744, 0.0085], ["O", 0.5221, 0.1221, 0.4644], ["O", 0.6912, 0.3649, 0.9118], ["O", 0.0591, 0.7939, 0.6692], ["Si", 0.3313, 0.9231, 0.6189], ["Si", 0.4689, 0.33, 0.8004], ["O", 0.7568, 0.4073, 0.8405], ["Ti", 0.4674, 0.6006, 0.8385], ["O", 0.626, 0.1578, 0.887], ["O", 0.2243, 0.6521, 0.5259], ["O", 0.2386, 0.4194, 0.4976], ["Si", 0.611, 0.9611, 0.7175], ["Ti", 0.9605, 0.65, 0.7717], ["Si", 0.591, 0.8247, 0.8672], ["O", 0.2179, 0.6313, 0.6845], ["O", 0.9604, 0.8051, 0.7502], ["O", 0.1765, 0.815, 0.8308], ["Si", 0.0633, 0.039, 0.9507], ["O", 0.3542, 0.2911, 0.8257], ["O", 0.22, 0.2174, 0.662], ["O", 0.719, 0.9435, 0.9642], ["O", 0.2932, 0.0076, 0.6544], ["O", 0.0894, 0.0358, 0.5439], ["O", 0.2104, 0.0342, 0.8376], ["O", 0.7045, 0.6246, 0.5831], ["Ti", 0.8014, 0.8882, 0.9249], ["O", 0.2942, 0.4773, 0.5681], ["O", 0.8978, 0.7491, 0.6064], ["O", 0.6301, 0.9793, 0.6704], ["O", 0.6765, 0.4766, 0.639], ["O", 0.8777, 0.3716, 0.4253], ["O", 0.2242, 0.4877, 0.9529], ["O", 0.7622, 0.5559, 0.9663], ["O", 0.9647, 0.586, 0.6536], ["O", 0.0086, 0.1689, 0.9601], ["O", 0.6132, 0.9558, 0.8505], ["O", 0.1596, 0.3846, 0.8715], ["Si", 0.663, 0.4862, 0.591], ["O", 0.7046, 0.7979, 0.8956], ["Si", 0.2064, 0.5101, 0.5315], ["O", 0.3795, 0.8794, 0.9899], ["O", 0.1897, 0.0341, 0.9721], ["O", 0.4317, 0.2874, 0.6772], ["O", 0.9237, 0.3543, 0.8912], ["O", 0.0988, 0.4308, 0.6917], ["O", 0.3917, 0.9088, 0.4404], ["O", 0.7158, 0.2027, 0.4419], ["O", 0.8074, 0.0119, 0.8912], ["Si", 0.2141, 0.0899, 0.6822], ["Si", 0.4037, 0.3831, 0.5675], ["O", 0.4764, 0.8198, 0.8959], ["Si", 0.9387, 0.7254, 0.6503], ["O", 0.88, 0.7447, 0.9462], ["O", 0.3427, 0.4685, 0.7149], ["O", 0.681, 0.839, 0.7296], ["O", 0.4764, 0.5888, 0.8908], ["Si", 0.8447, 0.4129, 0.8031], ["Si", 0.2062, 0.9306, 0.8065], ["O", 0.8722, 0.3538, 0.9906], ["Si", 0.1844, 0.7651, 0.5003], ["O", 0.2463, 0.8862, 0.5137], ["O", 0.8715, 0.3874, 0.506], ["O", 0.5669, 0.7275, 0.8331], ["Si", 0.7025, 0.0617, 0.8632], ["Si", 0.7699, 0.7541, 0.583], ["O", 0.6629, 0.2649, 0.5121], ["O", 0.4706, 0.9278, 0.7227], ["Si", 0.3272, 0.3, 0.6447], ["Si", 0.3371, 0.9463, 0.7347], ["O", 0.6002, 0.7558, 0.664], ["O", 0.3806, 0.2831, 0.6023], ["O", 0.5144, 0.6941, 0.9602], ["Ti", 0.7001, 0.1822, 0.7818], ["O", 0.9622, 0.0463, 0.4703], ["Si", 0.0298, 0.3325, 0.8595], ["Si", 0.2715, 0.2691, 0.5023], ["O", 0.9777, 0.3803, 0.818], ["O", 0.5763, 0.2382, 0.808], ["O", 0.9985, 0.5564, 0.9456], ["O", 0.0428, 0.7863, 0.5021], ["O", 0.7938, 0.3127, 0.7732], ["Si", 0.2308, 0.4897, 0.6852], ["O", 0.8367, 0.7758, 0.6785], ["O", 0.0486, 0.1908, 0.8561], ["Si", 0.176, 0.6729, 0.8366], ["Si", 0.7067, 0.7425, 0.6954], ["O", 0.8428, 0.4263, 0.6916], ["O", 0.5943, 0.4186, 0.7081], ["O", 0.254, 0.1749, 0.8939], ["Si", 0.2304, 0.0104, 0.5368], ["O", 0.8177, 0.5586, 0.8951], ["O", 0.5276, 0.4536, 0.5784], ["O", 0.301, 0.6954, 0.927], ["Si", 0.1474, 0.1029, 0.8727], ["O", 0.2861, 0.9769, 0.5796], ["O", 0.1235, 0.7375, 0.9688], ["Ti", 0.3091, 0.3118, 0.8756], ["O", 0.0872, 0.6281, 0.8022], ["Si", 0.7059, 0.478, 0.6849], ["O", 0.5658, 0.2247, 0.9571], ["Si", 0.4566, 0.3769, 0.7127], ["O", 0.0854, 0.0179, 0.9047], ["Ti", 0.0047, 0.1381, 0.5145], ["O", 0.1098, 0.9623, 0.7724], ["O", 0.3884, 0.3623, 0.9901], ["O", 0.2719, 0.7976, 0.6335], ["O", 0.2336, 0.8484, 0.7127], ["O", 0.1396, 0.1262, 0.4273], ["Ti", 0.1536, 0.62, 0.9312], ["O", 0.9674, 0.9364, 0.9646], ["O", 0.5032, 0.4634, 0.8135], ["Si", 0.8677, 0.5999, 0.937], ["O", 0.642, 0.6037, 0.4389], ["Si", 0.6051, 0.2424, 0.4691], ["O", 0.7971, 0.8111, 0.5412], ["O", 0.4465, 0.314, 0.7545], ["O", 0.7128, 0.606, 0.707], ["O", 0.2871, 0.0755, 0.7238], ["Si", 0.5828, 0.2708, 0.912], ["O", 0.2248, 0.7324, 0.4563], ["O", 0.7636, 0.1102, 0.8234], ["O", 0.6928, 0.8562, 0.6047], ["O", 0.6535, 0.0714, 0.7437], ["O", 0.7488, 0.3887, 0.5708], ["O", 0.4709, 0.903, 0.6194], ["O", 0.8106, 0.785, 0.4546], ["O", 0.122, 0.6405, 0.8785], ["O", 0.0632, 0.4943, 0.5391], ["Si", 0.7963, 0.4195, 0.8854], ["O", 0.5486, 0.3705, 0.4554], ["O", 0.8458, 0.5503, 0.7892], ["O", 0.0213, 0.5208, 0.463], ["O", 0.0836, 0.0369, 0.6931], ["Si", 0.9699, 0.4953, 0.6902], ["O", 0.3112, 0.6275, 0.8307], ["O", 0.2915, 0.1228, 0.518], ["Si", 0.597, 0.8771, 0.6381], ["Si", 0.9613, 0.4965, 0.5057], ["O", 0.8713, 0.1938, 0.5415], ["O", 0.8763, 0.6092, 0.5139], ["Ti", 0.8862, 0.7598, 0.5007], ["O", 0.4567, 0.3249, 0.8983], ["O", 0.9861, 0.5775, 0.7282], ["Si", 0.7862, 0.3063, 0.533], ["O", 0.1174, 0.2435, 0.5066], ["O", 0.326, 0.9182, 0.7808], ["O", 0.3154, 0.2566, 0.4565], ["Si", 0.202, 0.7645, 0.672], ["Si", 0.4383, 0.7002, 0.9194], ["O", 0.3961, 0.3071, 0.5284], ["Ti", 0.0615, 0.9062, 0.7269], ["O", 0.2753, 0.4329, 0.6453]]}, "structure_after_r2scan": {"lattice_angstrom": [[11.361, 0.0, 0.0], [0.0, 11.361, 0.0], [0.0, 0.0, 34.287]], "sites_fractional": [["Ge", 0.0104, 0.0352, 0.4192], ["Ge", 0.2368, 0.2357, 0.4117], ["Ge", 0.9747, 0.48, 0.4136], ["Ge", 0.2859, 0.7942, 0.4148], ["Ge", 0.4805, 0.0186, 0.4208], ["Ge", 0.774, 0.2675, 0.4003], ["Ge", 0.5421, 0.4863, 0.4169], ["Ge", 0.7221, 0.7202, 0.4143], ["Ge", 0.1274, 0.3828, 0.3743], ["Ge", 0.3763, 0.132, 0.3705], ["Ge", 0.1242, 0.8845, 0.3766], ["Ge", 0.3859, 0.6234, 0.3805], ["Ge", 0.6323, 0.3796, 0.364], ["Ge", 0.884, 0.1195, 0.368], ["Ge", 0.6183, 0.8827, 0.3793], ["Ge", 0.8748, 0.6289, 0.3731], ["Ge", 0.0074, 0.2545, 0.3312], ["Ge", 0.2489, 0.002, 0.332], ["Ge", 0.0042, 0.7546, 0.3333], ["Ge", 0.2562, 0.5069, 0.3343], ["Ge", 0.501, 0.2509, 0.3295], ["Ge", 0.7469, 0.9944, 0.3327], ["Ge", 0.5016, 0.7512, 0.3347], ["Ge", 0.7584, 0.5089, 0.3287], ["Ge", 0.125, 0.125, 0.2899], ["Ge", 0.375, 0.375, 0.2899], ["Ge", 0.125, 0.625, 0.2899], ["Ge", 0.375, 0.875, 0.2899], ["Ge", 0.625, 0.125, 0.2899], ["Ge", 0.875, 0.375, 0.2899], ["Ge", 0.625, 0.625, 0.2899], ["Ge", 0.875, 0.875, 0.2899], ["Ge", 0.0, 0.0, 0.2485], ["Ge", 0.25, 0.25, 0.2485], ["Ge", 0.0, 0.5, 0.2485], ["Ge", 0.25, 0.75, 0.2485], ["Ge", 0.5, 0.0, 0.2485], ["Ge", 0.75, 0.25, 0.2485], ["Ge", 0.5, 0.5, 0.2485], ["Ge", 0.75, 0.75, 0.2485], ["Ge", 0.125, 0.375, 0.2071], ["Ge", 0.375, 0.125, 0.2071], ["Ge", 0.125, 0.875, 0.2071], ["Ge", 0.375, 0.625, 0.2071], ["Ge", 0.625, 0.375, 0.2071], ["Ge", 0.875, 0.125, 0.2071], ["Ge", 0.625, 0.875, 0.2071], ["Ge", 0.875, 0.625, 0.2071], ["Ge", 0.0, 0.25, 0.1657], ["Ge", 0.25, 0.0, 0.1657], ["Ge", 0.0, 0.75, 0.1657], ["Ge", 0.25, 0.5, 0.1657], ["Ge", 0.5, 0.25, 0.1657], ["Ge", 0.75, 0.0, 0.1657], ["Ge", 0.5, 0.75, 0.1657], ["Ge", 0.75, 0.5, 0.1657], ["Ge", 0.125, 0.125, 0.1243], ["Ge", 0.375, 0.375, 0.1243], ["Ge", 0.125, 0.625, 0.1243], ["Ge", 0.375, 0.875, 0.1243], ["Ge", 0.625, 0.125, 0.1243], ["Ge", 0.875, 0.375, 0.1243], ["Ge", 0.625, 0.625, 0.1243], ["Ge", 0.875, 0.875, 0.1243], ["Ge", 0.9972, 0.0019, 0.0838], ["Ge", 0.2509, 0.2469, 0.082], ["Ge", 0.0066, 0.501, 0.0816], ["Ge", 0.244, 0.7467, 0.0825], ["Ge", 0.5007, 0.9965, 0.0837], ["Ge", 0.749, 0.2488, 0.0833], ["Ge", 0.4979, 0.5028, 0.0821], ["Ge", 0.7543, 0.745, 0.082], ["Ge", 0.1212, 0.3637, 0.0392], ["Ge", 0.3802, 0.1225, 0.0411], ["Ge", 0.1132, 0.8724, 0.0431], ["Ge", 0.362, 0.6173, 0.0399], ["Ge", 0.6266, 0.3773, 0.0422], ["Ge", 0.8579, 0.11, 0.0416], ["Ge", 0.6202, 0.8665, 0.0422], ["Ge", 0.8926, 0.6363, 0.0393], ["Ge", 0.9689, 0.2492, 0.0024], ["Ge", 0.2649, 0.9737, 0.0069], ["Ge", 0.9865, 0.794, 0.9864], ["Ge", 0.2661, 0.464, 0.9975], ["Ge", 0.4908, 0.2662, 0.0009], ["Ge", 0.6811, 0.0383, 0.0041], ["Ge", 0.4677, 0.7648, 0.0021], ["Ge", 0.7868, 0.4763, 0.0077], ["O", 0.5113, 0.1189, 0.4603], ["O", 0.6731, 0.3757, 0.9123], ["O", 0.0282, 0.7995, 0.6671], ["Si", 0.3005, 0.9247, 0.6171], ["Si", 0.4457, 0.3463, 0.7997], ["O", 0.7351, 0.4182, 0.8408], ["Ti", 0.4528, 0.6152, 0.8351], ["O", 0.6146, 0.1704, 0.8846], ["O", 0.2047, 0.6534, 0.522], ["O", 0.2202, 0.4203, 0.4959], ["Si", 0.5852, 0.9702, 0.716], ["Ti", 0.9357, 0.6633, 0.772], ["Si", 0.5818, 0.8333, 0.8662], ["O", 0.1852, 0.6381, 0.6839], ["O", 0.9291, 0.8161, 0.7483], ["O", 0.1627, 0.8303, 0.8302], ["Si", 0.0581, 0.0444, 0.948], ["O", 0.3321, 0.3183, 0.8267], ["O", 0.1809, 0.2237, 0.6594], ["O", 0.7089, 0.9576, 0.9598], ["O", 0.2446, 0.0144, 0.648], ["O", 0.0704, 0.0364, 0.5409], ["O", 0.1936, 0.0539, 0.8335], ["O", 0.6777, 0.6242, 0.5811], ["Ti", 0.7958, 0.8984, 0.9227], ["O", 0.2732, 0.4825, 0.5663], ["O", 0.8671, 0.7521, 0.6058], ["O", 0.6109, 0.9834, 0.6688], ["O", 0.6552, 0.4778, 0.6381], ["O", 0.8725, 0.367, 0.4219], ["O", 0.2152, 0.4917, 0.9503], ["O", 0.7536, 0.5593, 0.9658], ["O", 0.9344, 0.5891, 0.653], ["O", 0.0087, 0.1751, 0.9585], ["O", 0.5988, 0.9658, 0.8496], ["O", 0.1386, 0.3999, 0.8714], ["Si", 0.6401, 0.4861, 0.5905], ["O", 0.6992, 0.8075, 0.8925], ["Si", 0.1865, 0.5123, 0.5295], ["O", 0.3726, 0.8796, 0.9863], ["O", 0.1875, 0.0298, 0.9665], ["O", 0.3928, 0.2919, 0.6772], ["O", 0.9032, 0.3631, 0.8901], ["O", 0.0682, 0.4381, 0.6933], ["O", 0.3823, 0.9031, 0.4356], ["O", 0.7075, 0.1999, 0.4401], ["O", 0.7982, 0.0209, 0.8876], ["Si", 0.1757, 0.0952, 0.6791], ["Si", 0.3794, 0.385, 0.5678], ["O", 0.4678, 0.8245, 0.8946], ["Si", 0.9077, 0.7286, 0.65], ["O", 0.8683, 0.7524, 0.9453], ["O", 0.3145, 0.4775, 0.7133], ["O", 0.6489, 0.8451, 0.7288], ["O", 0.4643, 0.5952, 0.8868], ["Si", 0.822, 0.4237, 0.8034], ["Si", 0.1874, 0.9444, 0.805], ["O", 0.8679, 0.3575, 0.9868], ["Si", 0.1626, 0.7654, 0.4964], ["O", 0.2229, 0.8902, 0.5067], ["O", 0.8517, 0.3869, 0.5038], ["O", 0.5555, 0.7401, 0.8306], ["Si", 0.689, 0.0712, 0.8619], ["Si", 0.7401, 0.7552, 0.5823], ["O", 0.6462, 0.2637, 0.5096], ["O", 0.4424, 0.9408, 0.7175], ["Si", 0.2899, 0.3067, 0.6445], ["Si", 0.3097, 0.9556, 0.7314], ["O", 0.5692, 0.7603, 0.6632], ["O", 0.3471, 0.2888, 0.6024], ["O", 0.5023, 0.694, 0.9576], ["Ti", 0.6756, 0.1943, 0.7806], ["O", 0.9545, 0.0547, 0.4665], ["Si", 0.0106, 0.3462, 0.8589], ["Si", 0.2542, 0.2697, 0.5013], ["O", 0.9567, 0.3936, 0.8173], ["O", 0.5516, 0.2516, 0.8061], ["O", 0.9867, 0.5623, 0.942], ["O", 0.0211, 0.7844, 0.4995], ["O", 0.7703, 0.3254, 0.7727], ["Si", 0.1992, 0.497, 0.6854], ["O", 0.8034, 0.7764, 0.6775], ["O", 0.0325, 0.2056, 0.8535], ["Si", 0.1603, 0.6873, 0.8346], ["Si", 0.6739, 0.7464, 0.6954], ["O", 0.8135, 0.4332, 0.6925], ["O", 0.5627, 0.4181, 0.7055], ["O", 0.2386, 0.1904, 0.8912], ["Si", 0.2107, 0.0087, 0.5334], ["O", 0.8013, 0.5697, 0.8943], ["O", 0.5047, 0.452, 0.5783], ["O", 0.2891, 0.6974, 0.9218], ["Si", 0.1321, 0.1186, 0.87], ["O", 0.2675, 0.9638, 0.5745], ["O", 0.1139, 0.7432, 0.964], ["Ti", 0.2915, 0.3318, 0.8775], ["O", 0.0701, 0.6483, 0.799], ["Si", 0.6762, 0.4811, 0.6849], ["O", 0.5536, 0.2233, 0.9558], ["Si", 0.4243, 0.3815, 0.7123], ["O", 0.0728, 0.0299, 0.9011], ["Ti", 0.9864, 0.1407, 0.5124], ["O", 0.0875, 0.9696, 0.7712], ["O", 0.3806, 0.3653, 0.9855], ["O", 0.2434, 0.7991, 0.6323], ["O", 0.2047, 0.8566, 0.7104], ["O", 0.1406, 0.1173, 0.4198], ["Ti", 0.1409, 0.6238, 0.9284], ["O", 0.9609, 0.9426, 0.9608], ["O", 0.4877, 0.4807, 0.8076], ["Si", 0.855, 0.6081, 0.9363], ["O", 0.6384, 0.5998, 0.4344], ["Si", 0.5938, 0.2387, 0.4661], ["O", 0.7706, 0.81, 0.5401], ["O", 0.4141, 0.3221, 0.7543], ["O", 0.6759, 0.6094, 0.7065], ["O", 0.2562, 0.0815, 0.7187], ["Si", 0.5686, 0.2776, 0.912], ["O", 0.2013, 0.7316, 0.4521], ["O", 0.7426, 0.1203, 0.8205], ["O", 0.657, 0.8554, 0.6022], ["O", 0.6279, 0.0815, 0.7416], ["O", 0.7258, 0.3909, 0.5687], ["O", 0.4405, 0.9147, 0.6214], ["O", 0.7954, 0.7868, 0.4535], ["O", 0.1039, 0.6512, 0.8756], ["O", 0.0436, 0.4958, 0.5373], ["Si", 0.7768, 0.4305, 0.8857], ["O", 0.5377, 0.365, 0.4506], ["O", 0.8231, 0.5611, 0.7888], ["O", 0.004, 0.5208, 0.462], ["O", 0.0469, 0.0422, 0.6915], ["Si", 0.9397, 0.5034, 0.6912], ["O", 0.2951, 0.6423, 0.8271], ["O", 0.2734, 0.1222, 0.5158], ["Si", 0.5684, 0.8819, 0.6376], ["Si", 0.9412, 0.4967, 0.5042], ["O", 0.8527, 0.1954, 0.5399], ["O", 0.8538, 0.6078, 0.5117], ["Ti", 0.8637, 0.7594, 0.5006], ["O", 0.4431, 0.3317, 0.8978], ["O", 0.9558, 0.5932, 0.7271], ["Si", 0.7667, 0.3072, 0.5317], ["O", 0.1003, 0.2437, 0.5034], ["O", 0.3042, 0.9305, 0.7775], ["O", 0.3032, 0.2578, 0.456], ["Si", 0.1707, 0.7706, 0.6709], ["Si", 0.427, 0.704, 0.9171], ["O", 0.3745, 0.3079, 0.5287], ["Ti", 0.0321, 0.9156, 0.7267], ["O", 0.2387, 0.44, 0.6446]]}, "definitions": "The barrier for holes is the channel's valence edge less the insulator's, and that for electrons is the insulator's conduction edge less the channel's. By our own rule, the glass's valence edge passes over one filled level for every 20 anions, which in oxides usually puts it 0.2 to 0.7 eV under the highest, and with nitrogen can put it further. Its conduction edge passes over up to as many empty levels that are spread over fewer than ten atoms.", "run_times": ["r²SCAN and HSE06 on the channel's crystal in our DFT code (8 atoms): 44 s on 16 vCPUs (Intel Xeon).", "melt, quench and vibrations of the glass with PET-MAD, 6 runs (120 atoms): 1,881 to 2,859 s each on 4 vCPUs (AMD EPYC).", "r²SCAN relaxation of the glass in our DFT code, 6 runs (120 atoms): 203 to 392 s each on 16 vCPUs (AMD EPYC).", "levels of the glass in our DFT code, once with HSE06 and twice with dielectric-dependent PBE0, 6 runs (120 atoms): 291 to 526 s each on 16 vCPUs (AMD EPYC, Intel Xeon).", "melt and quench of the insulator on the channel with PET-MAD, 10 runs (239 atoms): 652 to 1,787 s each on 16 vCPUs (AMD EPYC, Intel Xeon).", "r²SCAN relaxation of the stack in our DFT code, 10 runs (239 atoms): 245 to 941 s each on 16 vCPUs (AMD EPYC, Intel Xeon)."]}